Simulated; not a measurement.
{"formula": "Cs2HgPtCl6", "space_group": "I4/mmm", "property": "relaxed structure and formation energy", "method": {"name": "r²SCAN+rVV10", "program": "dft"}, "notes": ["A learned potential took the relaxation's first steps, and DFT finished it. No distortion of lower symmetry was looked for, except any that an order of spins or orbitals brings, so the crystal may be unstable against one.", "The values with spin–orbit coupling rest on a further run, with no atom moved. All the others leave it out.", "The hull is built from a list of measured and predicted phases of these elements, in the same method. Most of those were relaxed by a learned potential and then loosely by DFT, which in a few left the potential's cell as it was.", "In our tests the cohesive energies of 22 transition metals missed by 0.4 eV per atom on average, and a compound carries its elements' errors in proportion.", "A label such as Cl1 counts that element's sites, in the structure's order.", "The formation energy is relative to bcc Cs, solid Hg, fcc Pt and Cl₂ molecules.", "Our list of phases has no other structure of this formula, so none was compared.", "In our tests on compounds of Rh, Ir, Pd, Pt or Au with oxygen or a halogen, the gap in r²SCAN+rVV10 was typically 30 to 50% narrower than HSE06's, which may itself be too wide.", "With spin–orbit coupling a gap in r²SCAN+rVV10 is usually too narrow, so it needn't be nearer the real one than the gap without."], "structure": {"cell": {"a": 7.416, "c": 10.703}, "sites": [["Cs", "4d", 0, 0.5, 0.25], ["Hg", "2a", 0, 0, 0], ["Pt", "2b", 0, 0, 0.5], ["Cl", "4e", 0, 0, 0.2194], ["Cl", "8h", 0.2795, 0.2795, 0]], "relaxed_in": "r²SCAN+rVV10", "before_relaxation": {"source": "a calculated one, made by putting other elements into a structure from the Materials Project or the Crystallography Open Database and relaxing it with the learned potential PET-OMat", "space_group": "I4/mmm", "cell": {"a": 7.721, "c": 11}, "sites": [["Cs", "4d", 0, 0.5, 0.25], ["Hg", "2a", 0, 0, 0], ["Pt", "2b", 0, 0, 0.5], ["Cl", "4e", 0, 0, 0.2146], ["Cl", "8h", 0.2871, 0.2871, 0]]}}, "values": {"formation_energy_eV_per_atom": -1.436, "energy_above_hull_meV_per_atom": 31, "cohesive_energy_eV_per_atom": 3.07, "band_gap_eV": 1.5, "gap_is_direct": false, "least_direct_gap_eV": 1.56, "density_g_per_cm3": 4.93, "volume_Å3_per_atom": 29.43, "magnetic_order": "none", "formation_energy_with_spin_orbit_eV_per_atom": -1.432, "band_gap_with_spin_orbit_eV": 1.31, "least_direct_gap_with_spin_orbit_eV": 1.34, "dimensions_of_bonding": 3, "is_polar": false, "nearest_neighbours_Å": {"Pt–Cl": 2.31, "Hg–Cl": 2.35, "Cs–Cl": 3.72}, "neighbours": {"Cs": "12 Cl (4 at 3.72 and 8 at 3.76 Å) [CsCl₁₂ cuboctahedron]", "Hg": "6 Cl (2 at 2.35 and 4 at 2.93 Å, the nearest two 180° apart)", "Pt": "6 Cl (4 at 2.31 and 2 at 3.00 Å) [PtCl₄ square]", "Cl1": "1 Hg at 2.35 Å, 1 Pt at 3.00 Å (Hg–Cl–Pt 180°) and 4 Cs at 3.72 Å", "Cl2": "1 Pt at 2.31 Å, 1 Hg at 2.93 Å (Pt–Cl–Hg 180°) and 4 Cs at 3.76 Å"}, "lowest_mixture_of_other_formulas": [{"formula": "CsHgCl3", "space_group": "P3_2", "share_of_atoms": 0.5, "formation_energy_eV_per_atom": -1.502, "structure_is_from": "the Materials Project"}, {"formula": "Cs2PtCl6", "space_group": "Fm-3m", "share_of_atoms": 0.45, "formation_energy_eV_per_atom": -1.592, "structure_is_from": "the Materials Project"}, {"formula": "Pt", "share_of_atoms": 0.05}], "energy_above_that_mixture_meV_per_atom": 31}, "notes_on_the_results": {"notes": ["Through its 6 Cl, Hg shares corners with 6 Pt. Through its 6 Cl, Pt shares corners with 6 Hg. That count leaves out Cs.", "No moments survive from a start with parallel spins.", "The band gap is indirect, from a point near k = (0, 0, 0.4) to the zone-boundary point k = (0.5, 0.5, 0.5). The least direct gap lies at the zone-boundary point k = (0.5, 0.5, 0.5). Here k is in the reciprocal axes of the conventional cell."], "on_the_method": {"known_error": "On compounds with a large volume per atom in our tests, it missed measured formation enthalpies by 0.06 eV per atom and volumes by 1.7% on average. Its competing phases and elements may have used any of our builds. Put on one zero, their energies agreed within 0.13 meV per atom in nine of ten, but about one magnetic run in fifty ended in another state."}}, "run_times": {"relaxation_and_ground_state": ["The learned potential PET-MAD, first guess at the structure, which DFT may not use (10 atoms): 9 s on 4 vCPUs (AMD EPYC).", "r²SCAN+rVV10 single point, 3 runs (10 atoms): from 4 s (3×3×3 k-mesh) to 9 s (5×5×5 k-mesh) on 4 vCPUs (AMD EPYC), summing to 19 s.", "r²SCAN+rVV10 relaxation (10 atoms, 3×3×3 k-mesh, 6 steps): 9 s on 4 vCPUs (AMD EPYC).", "r²SCAN+rVV10 single point with band energies, 2 runs (10 atoms, 3×3×3 k-mesh): 6 s (bands at 21 k-points) and 21 s (bands at 44 k-points) on 4 vCPUs (AMD EPYC).", "r²SCAN+rVV10+SOC single point with band energies, 2 runs (10 atoms, 3×3×3 k-mesh): 7 s (bands at 10 k-points) and 20 s (with a search for the band edges over many further k-points) on 16 vCPUs (Intel Xeon).", "Together these used 11 vCPU-minutes."]}}